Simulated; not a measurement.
{"reaction": "MoOBr3 → MoOBr2 + Br", "what": "Loss of Br from tribromooxomolybdenum as a radical, in the gas", "about": "Each species is calculated as one uncharged molecule in vacuum, in its lowest form found, whatever its form in a real solid, liquid or vapour. Molecules are chosen to fill series, and some have never been made.", "series": ["Loss of Br from MOBr3 as a radical, in the gas", "Loss of X from Mo(O)X3 as a radical, in the gas", "Loss of Br from MoBrₙO₄₋ₙ as a radical, in the gas"], "method": {"program": "The DFT code, in Gaussian basis sets, with all electrons and scalar relativity (X2C).", "structures": "Shapes, conformers and spins were searched with the learned potential OrbMol-v2. The lowest few of each spin were then relaxed in PBE0-D3(BJ), which also gave the harmonic vibrations. That used x2c-TZVPPall on C and H, and the energies' basis on other atoms.", "energies": "Single points on those structures, each with a search for lower electronic states, in x2c-TZVPPall (quadruple zeta from K on) with added diffuse functions, and with no counterpoise correction. Open shells are unrestricted, and so is a singlet where that lowers it. Each species has the spin that is lowest in ωB97M-V, which is the main method. ωB97M(2) is a double hybrid. Its second-order term can fail badly for a partly filled d shell, above all in the first row.", "CCSD(T)": "On restricted Hartree–Fock orbitals, in x2c-TZVPPall, plus MP2's change on going to x2c-QZVPPall with added diffuse functions. Hf to Hg instead have cc-pwCVTZ-PP and cc-pwCVQZ-PP, with core potentials. The valence is correlated, with any shells just under it, and the rest is frozen. It isn't extrapolated to a complete basis.", "thermal_terms": "An ideal gas at 1 bar, of rigid rotors with PBE0-D3(BJ)'s unscaled harmonic vibrations. The entropy of modes under about 100 cm⁻¹ is damped by Grimme's formula. Only one conformer counts, so entropies and free energies of floppy molecules are rough. All the methods share these terms, and the spin–orbit shift.", "charges_and_bond_orders": "Intrinsic charges and spin populations come from the DFT code's own form of intrinsic atomic orbitals, and bond orders are Wiberg–Mayer indices in similar orbitals.", "spin_orbit_coupling": "Its shift is that of self-consistent two-component PBE0, in a triple-zeta basis with spin–orbit core potentials on heavy atoms. A light degenerate radical has its first-order lowering instead, and a free F, Cl or Br atom has its hydride's shift plus that lowering (an atom's from the DFT code's built-in PBE atom)."}, "check_against_measurements": "On 30 measured transition metals' bond enthalpies (nearly all to F, Cl or methyl, and none of them to Zr or Hf), ωB97M-V is off by a mean of 18 kJ/mol (4.8%), and passes the marks that were set beforehand. Its changes between like molecules are 23% off, and 47 of the 49 clear ones have the right sign. The other methods' mean errors are PBE0-D3(BJ) 3.7%, r²SCAN-D4 6.2%, ωB97M(2) 5.3%, CCSD(T) 3.8% on 25. CCSD(T)'s leaves out 1 case with a free Cu atom or opposed spins, withheld by a rule made after this check showed that such values can be far off.", "check_of_the_search": "Of 139 random reactions that were searched again, with 2.5 times the effort and other random starts, 0 of 263 species and 2 of 32 saddles came out over 4 kJ/mol lower. The largest fall in a barrier was 41 kJ/mol (13%). The reaction enthalpies moved by a mean of 0.1 kJ/mol (0.04%). That leaves out 1 whose repeat hadn't ended.", "products_less_reactants": {"enthalpy_at_298_K_kJ_per_mol": {"ωB97M-V": 244.7, "PBE0-D3(BJ)": 268.6, "r²SCAN-D4": 291.4, "ωB97M(2)": 271.5, "CCSD(T)": 261.5}, "agreement": "The 5 values agree on its sign. They span 47 kJ/mol, or 19% of ωB97M-V's.", "its_parts_kJ_per_mol": {"ωB97M-V electronic energy": 261.9, "spin–orbit shift": -15.3, "PBE0-D3(BJ) zero-point energy": -3.1, "heating to 298 K": 1.2}, "PBE0-D3(BJ)_entropy_at_298_K_J_per_mol_K": 129, "ωB97M-V_Gibbs_energy_at_1_bar_kJ_per_mol": {"298 K": 206, "500 K": 179, "700 K": 152}, "D3(BJ)_dispersion's_part_of_PBE0's_value_kJ_per_mol": 10.2}, "the_broken_bond_in_PBE0-D3(BJ)": {"ligand": "Br", "distances_Å": {"Mo–Br": 2.392}, "bond_order": 0.94, "relaxed_force_constant_N_per_m": 227, "ligand's_intrinsic_charge_e": -0.29, "ligand's_Bader_charge_e": -0.43, "electronic_energy_to_part_the_unrelaxed_fragments_kJ_per_mol": 344, "their_relaxation_afterwards_kJ_per_mol": {"the rest": -58, "the ligand": 0}}, "ceilings_on_the_rate": {"method": "A rough ceiling, as no path was searched: the equilibrium constant, times the rate at which the two products would rejoin if every collision of hard spheres 5 Å across did so, and at most kT/h. A barrier to rejoining, a change of spin or the need to line up makes the real rate lower, perhaps by powers of ten. It's the forward rate alone, in the high-pressure limit, so a small molecule at a reactor's pressure can be far slower, and a surface far faster. The rates aren't checked against measurements, and an error of 10 kJ/mol changes one 8-fold at 300 °C. The methods share their entropies, whose error can be tenfold too, and isn't in the spread.", "200 °C": {"log10_of_the_rate_per_s": {"ωB97M-V": -10.5, "PBE0-D3(BJ)": -13.1, "r²SCAN-D4": -15.6, "ωB97M(2)": -13.4, "CCSD(T)": -12.3}, "spread_across_methods_in_powers_of_ten": 5.2, "in_ωB97M-V": {"set_by": "the products' parting", "ΔH_kJ_per_mol": 244, "log10_of_the_prefactor_of_exp(−ΔH/RT)_per_s": 16.5}}, "300 °C": {"log10_of_the_rate_per_s": {"ωB97M-V": -5.8, "PBE0-D3(BJ)": -7.9, "r²SCAN-D4": -10.0, "ωB97M(2)": -8.2, "CCSD(T)": -7.3}, "spread_across_methods_in_powers_of_ten": 4.3, "in_ωB97M-V": {"set_by": "the products' parting", "ΔH_kJ_per_mol": 244, "log10_of_the_prefactor_of_exp(−ΔH/RT)_per_s": 16.5}}, "400 °C": {"log10_of_the_rate_per_s": {"ωB97M-V": -2.4, "PBE0-D3(BJ)": -4.3, "r²SCAN-D4": -6.1, "ωB97M(2)": -4.5, "CCSD(T)": -3.7}, "spread_across_methods_in_powers_of_ten": 3.6, "in_ωB97M-V": {"set_by": "the products' parting", "ΔH_kJ_per_mol": 244, "log10_of_the_prefactor_of_exp(−ΔH/RT)_per_s": 16.5}}}, "species": [{"species": "MoOBr3", "name": "tribromooxomolybdenum", "formula": "Br3MoO", "spin": "doublet", "⟨S²⟩_in_ωB97M-V": 0.756, "starts_relaxed": {"by the learned potential": 16, "by DFT, until clearly higher": 5}, "in_PBE0-D3(BJ)": {"bonds_to_the_centre": [{"ligand": "O", "count": 1, "distances_Å": {"Mo–O": 1.641}, "bond_order": 2.02, "relaxed_force_constant_N_per_m": 911, "ligand's_intrinsic_charge_e": -0.4}, {"ligand": "Br", "count": 3, "distances_Å": {"Mo–Br": 2.392}, "bond_order": 0.94, "relaxed_force_constant_N_per_m": 227, "ligand's_intrinsic_charge_e": -0.29}], "angles_degrees": {"Br–Mo–Br": [103, 115], "Br–Mo–O": [104, 115]}, "centre's_charge_e": {"intrinsic": 1.23, "Bader": 1.99}, "centre's_intrinsic_spin_population": 0.85, "dipole_moment_D": 0.83, "highest_filled_level_eV": -7.02, "orbital_gap_eV": 2.8, "zero_point_energy_kJ_per_mol": 15.1, "entropy_at_298_K_J_per_mol_K": 403, "strongest_harmonic_infrared_bands_[cm⁻¹,km/mol]": [[135, 6], [206, 1], [269, 5], [323, 139], [1072, 164]], "atoms_Å": "Mo 0.000 0.000 0.000; O 0.386 -1.407 -0.751; Br -2.345 0.387 0.268; Br 0.644 1.693 -1.561; Br 1.335 0.512 1.918"}}, {"species": "MoOBr2", "name": "dibromooxomolybdenum", "formula": "Br2MoO", "spin": "triplet", "⟨S²⟩_in_ωB97M-V": 2.015, "spins_tried": ["singlet", "triplet"], "electronic_energies_of_other_low_spins_over_this_one_kJ_per_mol": {"broken-symmetry singlet (a mixture of spins, with ⟨S²⟩ = 0.91 in ωB97M-V)": {"ωB97M-V": 26.4, "PBE0-D3(BJ)": 27.1, "r²SCAN-D4": 16.9, "ωB97M(2)": 27.9}}, "starts_relaxed": {"by the learned potential": 34, "by DFT, until clearly higher": 10}, "in_PBE0-D3(BJ)": {"bonds_to_the_centre": [{"ligand": "O", "count": 1, "distances_Å": {"Mo–O": 1.64}, "bond_order": 2.09, "relaxed_force_constant_N_per_m": 909, "ligand's_intrinsic_charge_e": -0.41}, {"ligand": "Br", "count": 2, "distances_Å": {"Mo–Br": 2.412}, "bond_order": 0.88, "relaxed_force_constant_N_per_m": 217, "ligand's_intrinsic_charge_e": -0.38}], "angles_degrees": {"Br–Mo–Br": [120], "Br–Mo–O": [120]}, "centre's_charge_e": {"intrinsic": 1.18, "Bader": 1.78}, "centre's_intrinsic_spin_population": 2.04, "dipole_moment_D": 0.01, "highest_filled_level_eV": -7.34, "orbital_gap_eV": 3.87, "zero_point_energy_kJ_per_mol": 12.0, "entropy_at_298_K_J_per_mol_K": 357, "strongest_harmonic_infrared_bands_[cm⁻¹,km/mol]": [[260, 10], [337, 86], [1070, 199]], "atoms_Å": "Mo 0.000 0.000 0.000; O 0.372 -1.595 0.087; Br -2.185 0.688 -0.756; Br 1.637 1.656 0.627"}}, {"species": "Br", "name": "bromine atom", "formula": "Br", "smiles": "[Br]", "spin": "doublet", "⟨S²⟩_in_ωB97M-V": 0.752}], "run_times": ["search over shapes, conformers and spins, with the learned potential OrbMol-v2, 2 runs (4 to 5 atoms): 16 to 20 s each on 4 vCPUs (AMD EPYC).", "PBE0-D3(BJ) relaxations and vibrations, in the DFT code, 3 runs (1 to 5 atoms): 7 to 3,695 s each on 4 vCPUs (AMD EPYC, Intel Xeon).", "single points in four functionals, with PBE0's charges and bond orders, in the DFT code, 4 runs (1 to 5 atoms): 12 to 218 s each on 4 vCPUs (AMD EPYC, Intel Xeon).", "PBE0 single points without and with spin–orbit coupling, in the DFT code, 3 runs (2 to 5 atoms): 3 to 107 s each on 4 vCPUs (AMD EPYC).", "CCSD(T) in a triple-zeta basis, and MP2 in a quadruple-zeta one, in the DFT code (5 atoms): 678 s on 16 vCPUs (AMD EPYC).", "CCSD(T) in a triple-zeta basis, and MP2 in a quadruple-zeta one, in the DFT code (4 atoms): 187 s on 8 vCPUs (AMD EPYC).", "CCSD(T) in a triple-zeta basis, and MP2 in a quadruple-zeta one, in the DFT code (1 atoms): 4 s on 4 vCPUs (AMD EPYC).", "PBE0-D3(BJ) single points of the two unrelaxed fragments, in the DFT code (4 atoms): 12 s on 4 vCPUs (AMD EPYC)."]}